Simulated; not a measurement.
{"formula": "MgP2O6", "space_group": "C2/c", "property": "refractive index and optical absorption", "method": {"name": "r²SCAN by independent particles, moved to HSE06's gap, without excitons, local fields, phonons or spin–orbit coupling", "program": "dft", "known_error": "In our tests on 54 crystals with direct gaps over 1.2 eV, it missed the refractive index measured below the gap by 3% on average, while Abbe numbers were about a quarter too high, and absorption near the edge was often only half the measured."}, "notes": ["The onsets share the error of HSE06's gap. In our tests on 19 crystals other than halides to which it gave over 6 eV, HSE06 missed the measured gap, mostly an edge of absorption, by 0.65 eV on average, and was usually too narrow.", "The remaining notes are on the crystal's structure and ground state.", "The gap in r²SCAN is typically 20 to 30% too narrow, by our tests."], "values": {"refractive_index_at_long_wavelengths": 1.57, "electronic_permittivity": 2.48, "refractive_index_at_589_nm": 1.58, "refractive_index_at_589_nm_by_polarisation": {"nearly perpendicular to the bc plane": 1.57, "along b": 1.58, "at 8° from c": 1.59}, "birefringence_at_long_wavelengths": 0.02, "birefringence_at_589_nm": 0.02, "abbe_number": 89, "onset_of_direct_absorption_at_1_per_μm_eV": 8.38, "onset_above_band_gap_eV": 0.63, "onset_of_direct_absorption_at_10_per_μm_eV": 9.68, "direct_absorption_at_589_nm_per_μm": 0, "efficiency_of_an_ideal_solar_cell_0.5_μm_thick_by_direct_absorption_percent": 0.0}, "measured": ["Measured on Mg(PO3)2 (amorphous): refractive index 1.4974 (at 546.06 nm, melt-quenched glass).", "Measured on Mg(PO3)2 (amorphous): refractive index 1.4974 (at 546.1 nm)."], "structure": {"cell": {"a": 11.749, "b": 8.261, "c": 9.982, "beta": 119.04}, "sites": [["Mg", "4c", 0.25, 0.25, 0], ["Mg", "4e", 0, 0.5526, 0.25], ["P", "8f", 0.0088, 0.2383, 0.4768], ["P", "8f", 0.1972, 0.0096, 0.6967], ["O", "8f", 0.0289, 0.3809, 0.4033], ["O", "8f", 0.0493, 0.2588, 0.9185], ["O", "8f", 0.0759, 0.1072, 0.1517], ["O", "8f", 0.1444, 0.146, 0.5665], ["O", "8f", 0.2016, 0.4191, 0.8246], ["O", "8f", 0.2333, 0.0795, 0.8474]], "relaxed_in": "r²SCAN", "starting_structure": "a calculated one from the Materials Project"}, "ground_state": {"method": "r²SCAN", "program": "dft", "energy_above_hull_meV_per_atom": 0, "magnetic_order": "none"}, "notes_on_the_results": {"notes": ["Every transition is moved up by 1.19 eV, which makes the least direct gap 7.88 eV, as in HSE06. The band gap in HSE06 is 7.74 eV, and without phonons nothing is absorbed between the two.", "The transition across r²SCAN's least direct gap, at Γ, is weak: its Kane energy 2|p|²/m is 0.22 eV, as a mean over polarisations. The first transition at that point whose mean Kane energy is 1 eV or more lies 0.45 eV higher.", "Direct absorption that is under 1 per μm, but can still matter in a thick piece, begins at the least direct gap of 7.88 eV.", "Some polarisation reaches 1 per μm at 8.34 eV, and at 8.71 eV all of them do, a spread of 0.36 eV. The first polarisation lies perpendicular to the bc plane and the last along b, 90° apart.", "Up to 15 eV, the mean ε₂, smoothed, has a peak of 3.9 at 11.4 eV."]}, "run_times": {"this_property": ["HSE06 single point with band energies (36 atoms, 16 k-points, bands at 1 k-point): 28 s on 16 vCPUs (AMD EPYC).", "r²SCAN single point with independent-particle optics, 2 runs (36 atoms, 45 k-points): 14 s (1 k-point for the optics, 74 empty bands) and 3.6 min (109 empty bands) on 16 vCPUs (AMD EPYC).", "Together these used 70 vCPU-minutes."]}}